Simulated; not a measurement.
{"step": "Mo(N(CH3)2)* → Mo* + N(CH3)2*", "face": "Mo(111)", "about": "Part of a network of reactions for the thermal atomic layer deposition of Mo on itself. The slab was cut from the crystal at rev-vdW-DF2's lattice (a = 3.149 Å), and is 9.7 Å thick, with its lowest 50% of atoms held. In rev-vdW-DF2 its surface energy is 8% above that of the lowest face that was tried, (110). In rev-vdW-DF2's tests of this slab with Cl, CO and an adatom, a finer k-mesh than the energies' moved an energy of adsorption by up to 0.03 eV (1.5%), a wider cell (where the site was the same) by 0.010 eV (0.6%), and more held layers by 0.06 eV (3.7%), where the percentages are of those energies' mean size.", "method": "Plane-wave PAW DFT in our DFT code. rev-vdW-DF2 made the structures and vibrations, from starts that learned potentials proposed, and r²SCAN+rVV10, optB88-vdW and RPBE are single points on those structures. optB88-vdW is close kin to rev-vdW-DF2, so their agreement shows little, and RPBE has no dispersion, so it binds large fragments too weakly. A star marks what is adsorbed. Each fragment is alone in its cell on a clean face, where a film that grows is crowded and rough. Energies are electronic, with no zero-point energy unless they say so. The slab is Mo84, with its lowest 42 atoms held, in a cell of 1.20 nm² by 27.5 Å, with a dipole correction. Its k-mesh is 2×2 shifted for structures and 3×3 shifted for energies, which are extrapolated from a Gaussian smearing of 0.2 eV. Each energy had a search for lower electronic states. rev-vdW-DF2's also tested for a magnet, and the other methods have spin only where it found one. Wavenumbers are with the slab held still, so by the reduced mass the stretch of a bond to one of its atoms is too low, by up to about half where that atom is much the lighter. Reactants and products are each at their lowest found, and apart, from runs that aren't among those timed here. Atoms count as bonded within 1.22 times the sum of their covalent radii plus 0.1 Å, and hollows of different stacking aren't told apart.", "search": "The learned potential PET-MAD began 18 scans and 40 guesses with the bonds half made, and refined the lowest, which it also tried at 24 other places. Another learned potential climbed from 32 copies of the lowest tops. DFT tried 3 of the lowest paths, and a lower one may exist. Moves between sites and conformers are taken to be faster than the step. One calculator jumped between all these structures, which is the likely cause of any warning on its trajectory's energy.", "known_errors": ["Against 15 barriers of small molecules on Ru, Rh, Ir and NiAl, derived from measurements (three are those of functionals that match molecular beams, one of them RPBE), the mean absolute error was 0.41 eV (46% of the mean size) in rev-vdW-DF2, 0.50 (55%) in r²SCAN+rVV10, 0.35 (39%) in optB88-vdW and 0.16 (18%) in RPBE. On average rev-vdW-DF2 put the 7 from the gas 0.56 eV (77%) too low, the 5 splittings on the surface 0.29 eV (31%) too low and the 3 recombinations 0.28 eV (22%) too high. In rev-vdW-DF2, 29 differences between them of over 0.2 eV (0.87 on average) were 58% off, and 86% had the right sign. So rev-vdW-DF2 missed our pass mark (0.2 eV and 25%, with differences under 50% off and 85% right in sign). RPBE met it. Trends between faces are barely tested. No measured case had a halogen, a precursor or a large ligand, or was on Mo or a silicide.", "In all 26 whole reactions that were checked against tabulated enthalpies (of metal halides, carbonyls and RuO₄), all four methods put the way from the gaseous precursor to the film too far uphill, by a mean 1.6 to 1.9 eV a molecule (47% to 57% of the mean size). Their spread doesn't show this error, and how it's shared among the steps is unknown.", "A random 162 steps were searched again on PET-MAD alone, about three times as hard and from another seed. In rev-vdW-DF2 its top was over 0.1 eV lower (about 14% of a typical barrier) in 24, and that much higher in 11. Only 10 of the lower ones were converged saddles that lead to the products, and those were at most 0.5 eV lower.", "As a test of the program alone, VASP made r²SCAN+rVV10 single points on the same structures for 1099 steps of smaller fragments without spin. Its barriers differed from our DFT code's by a mean 0.004 eV (0.6% of their mean size), and by at most 0.03."], "outcome": "The top is a saddle that was converged on DFT's forces, with a negative curvature along its mode. DFT relaxations from its two sides gave the structures before and after it. Those could stop at 0.05 eV/Å, so either may be a shelf and no true minimum.", "reaction_energy_eV": {"rev-vdW-DF2": 0.22, "r²SCAN+rVV10": 0.2, "optB88-vdW": 0.23, "RPBE": 0.45, "range": "0.25 eV, 91% of their mean size (0.03 eV without RPBE)", "signs": "agree"}, "in_rev-vdW-DF2": {"apart": {"Mo(N(CH3)2)*": "Mo to 7 Mo; N to 1 Mo", "Mo*": "Mo to 7 Mo", "N(CH3)2*": "N to 2 Mo"}, "along_the_path": {"before": {"eV_against_the_top_on_the_structures_mesh": -0.2, "parting_Mo1–N6_Å": 2.22, "bonded": "Mo to 7 Mo; N to 1 Mo"}, "top": {"eV_against_the_top_on_the_structures_mesh": 0.0, "parting_Mo1–N6_Å": 2.68, "bonded": "Mo to 7 Mo; N to 1 Mo"}, "after": {"eV_against_the_top_on_the_structures_mesh": -0.7, "parting_Mo1–N6_Å": 3.7, "bonded": "Mo to 7 Mo; N to 2 Mo"}}, "at_the_top": {"bonds_to_the_slab_Å": {"Mo1–Mo(s)": [2.39, 2.67, 2.68, 2.81, 2.86, 3.06, 3.07], "N6–Mo(s)": [2.21]}, "own_bonds_Å": {"C2–N6": 1.47, "N6–C7": 1.47}, "bader_charge_e": -0.61, "bader_charges_e": {"Mo1": -0.03, "C2": 0.3, "N6": -1.1, "C7": 0.3}, "work_function_eV": {"clean": 4.27, "with_it": 3.87}, "d_band_centre_of_the_bonded_atoms_when_clean_eV": -0.17, "largest_move_of_a_slab_atom_Å": 0.14, "wavenumbers_cm-1": "217i 78 80 107 126 141 213 218 234 264 305 457 882 1009 1057 1092 1100 1173 1358 1370 1394 1415 1433 1447 2797 2801 2848 2852 2898 2905", "structure_Å": "Mo1 0.00 0.00 0.83; C2 2.04 -2.23 2.40; H3 1.84 -1.54 3.25; H4 2.89 -1.84 1.80; H5 2.40 -3.19 2.83; N6 0.84 -2.43 1.57; C7 -0.22 -3.00 2.41; H8 0.07 -3.98 2.84; H9 -1.13 -3.21 1.81; H10 -0.49 -2.33 3.25; Mo(s) -0.05 0.13 -1.56; Mo(s) 1.63 2.11 -0.68; Mo(s) -2.60 0.66 -0.67; Mo(s) 0.80 -2.33 -0.63; Mo(s) -0.89 2.56 0.08; Mo(s) 2.55 -0.24 0.06; Mo(s) -1.86 -1.77 0.05"}}, "run_times": ["a search for a fragment's poses with the learned potential PET-MAD (94 atoms): 644 s on 16 vCPUs (AMD EPYC).", "a search for a step's saddles with the learned potential PET-MAD (94 atoms): 1,092 s on 16 vCPUs (AMD EPYC).", "rev-vdW-DF2 search for a saddle and its ends in our DFT code, with the learned potential PET-MAD choosing the steps, 2 runs (94 atoms): 643 to 3,640 s each on 16 vCPUs (AMD EPYC).", "rev-vdW-DF2 relaxation of a slab in our DFT code (84 atoms): 71 s on 16 vCPUs (Intel Xeon).", "rev-vdW-DF2 single point on a slab in our DFT code, with a search for lower electronic states, 3 runs (84 to 94 atoms): 73 to 1,444 s each on 16 vCPUs (AMD EPYC, Intel Xeon).", "r²SCAN+rVV10 single point on a slab in our DFT code, with a search for lower electronic states, 2 runs (84 to 94 atoms): 220 to 249 s each on 16 vCPUs (AMD EPYC).", "optB88-vdW single point on a slab in our DFT code, with a search for lower electronic states, 2 runs (84 to 94 atoms): 70 to 144 s each on 16 vCPUs (AMD EPYC).", "RPBE single point on a slab in our DFT code, with a search for lower electronic states, 2 runs (84 to 94 atoms): 80 to 253 s each on 16 vCPUs (AMD EPYC, Intel Xeon).", "searches for saddles and their ends with a learned potential, and not DFT (94 atoms): 17 s on one shared H100.", "rev-vdW-DF2 force constants of an adsorbate by finite differences in our DFT code, 2 runs (94 atoms): 756 to 856 s each on 16 vCPUs (AMD EPYC, Intel Xeon)."]}